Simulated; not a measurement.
{"formula": "Eu2O3", "space_group": "C2/m", "property": "band gap", "method": {"name": "HSE06, without phonons or spin–orbit coupling", "program": "dft", "known_error": "We have no test on trivalent europium, whose empty 4f level may set the gap, and in our tests on three chalcogenides of divalent europium, whose gaps start from 4f levels, HSE06 was 1 to 1.5 eV narrower than the measured gap."}, "notes": ["The least direct gap is taken within one spin.", "HSE06 with spin–orbit coupling isn't set up here for magnets.", "Spin–orbit coupling, which is left out, splits a partly filled f shell, and may change this gap markedly.", "Coordinates of k are in the reciprocal axes of the conventional cell.", "The remaining notes are on the crystal's structure and ground state.", "A real form can lie above another if it is made at high pressure or temperature. DFT can also misrank two forms, as r²SCAN puts rutile above anatase, and hcp Co above bcc.", "r²SCAN puts Eu's filled 4f levels too high, which narrows the gap of a compound of divalent Eu or closes it, and its volume can be 5% too small. It also binds trivalent Eu too weakly, by about 0.6 eV for each Eu atom beyond its usual error, in our test against measurement.", "r²SCAN can choose the wrong magnetic order, or give one to a crystal that really has none."], "caution": "The crystal's structure or ground state is in some doubt; see the notes after the results.", "structure": {"cell": {"a": 13.88, "b": 3.648, "c": 8.786, "beta": 99.49}, "sites": [["Eu", "4i", 0.1371, 0, 0.4911], ["Eu", "4i", 0.186, 0, 0.1356], ["Eu", "4i", 0.4656, 0, 0.1902], ["O", "2a", 0, 0, 0], ["O", "4i", 0.0256, 0, 0.6571], ["O", "4i", 0.2983, 0, 0.3696], ["O", "4i", 0.3251, 0, 0.0252], ["O", "4i", 0.3704, 0, 0.7107]], "relaxed_in": "r²SCAN", "starting_structure": "a calculated one from the Materials Project"}, "values": {"band_gap_eV": 3.08, "gap_type": "indirect", "valence_top_at": "Γ", "conduction_bottom_at": "zone-boundary point k = (0.5, 0.5, 0)", "least_direct_gap_eV": 3.17, "least_direct_gap_at": "Γ", "band_gap_with_spin_orbit_eV": null}, "measured": ["Measured on Eu2O3 (B-form, C2/m): optical gap 4.9 eV (film, 298 K, UV absorption edge)."], "ground_state": {"method": "r²SCAN", "program": "dft", "energy_above_hull_meV_per_atom": 28, "band_gap_eV": 0.08, "magnetic_order": "ferromagnetic"}, "notes_on_the_results": {"notes": ["Both edges belong to the majority spin.", "The remaining notes are on the crystal's structure and ground state.", "The crystal lies 28 meV per atom above another structure of this formula, a measured one (COD 2300536) in space group Ia-3.", "Its Eu has a moment of about 6 μB, which marks it as trivalent, or nearly so. The real trivalent ion has no moment in its ground state, since its orbital moment, which is left out here, cancels its spin. r²SCAN also puts its one empty majority-spin 4f level at or just above the Fermi level, which closes any real gap or makes it far too narrow."]}, "run_times": {"this_property": ["HSE06 single point with band energies (15 atoms, 36 k-points, bands at 3 k-points, spin-polarised): 61 s on 16 vCPUs (AMD EPYC)."]}}